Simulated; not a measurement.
{"formula": "Sm2Mo3O12", "space_group": "C2/c", "property": "large polarons", "method": {"name": "r²SCAN, by Fröhlich's model and Feynman's solution of it, from the band masses, the Born charges and the vibrations at Γ", "program": "our DFT code", "known_error": "In our tests on six simple semiconductors and halides, the electrons' coupling lay within 20% of the value that follows from measurements in five (listed by Devreese, arXiv:cond-mat/0004497) and was half of it in CuCl (whose measured phonon we took from memory), and holes, edges of d or f bands and compounds of Pb, Bi or Po weren't tested; none of those tests used our PAW files with 4f in the core."}, "notes": ["With 4f held in the core, the band edges are those of the other electrons, and the real crystal may have a 4f level between them.", "Masses are in electron masses, at the polar phonons' energy from each band edge, and α is the Fröhlich coupling. The model leaves out short-range forces, which can trap a carrier whatever its α.", "Here k is in the reciprocal vectors of the cell that is given.", "The remaining notes are on the crystal's structure and ground state.", "Sm is calculated as trivalent, with its 4f electrons held in the core, so their moment and levels are left out. Its PAW file is pslibrary's, regenerated with an added f projector that was set by agreement with VASP.", "Sm's empty 4f level may really lie below the conduction band, and narrow the gap.", "The gap in r²SCAN is usually too narrow, unless a real 4f level lies inside it."], "caution": "The crystal's structure or ground state is in some doubt; see the notes after the results.", "structure": {"cell": {"a": 7.562, "b": 11.47, "c": 11.587, "beta": 108.93}, "sites": [["Sm", "8f", 0.1665, 0.1233, 0.0911], ["Mo", "4e", 0, 0.8709, 0.25], ["Mo", "8f", 0.1498, 0.3874, 0.5631], ["O", "8f", 0.0434, 0.4622, 0.9102], ["O", "8f", 0.0536, 0.2835, 0.4507], ["O", "8f", 0.1257, 0.2078, 0.8872], ["O", "8f", 0.1425, 0.0439, 0.4565], ["O", "8f", 0.167, 0.0408, 0.7193], ["O", "8f", 0.2415, 0.3123, 0.7026]], "relaxed_in": "r²SCAN", "starting_structure": "a calculated one from the Materials Project"}, "values": {"electron_frohlich_coupling": null, "electron_polaron_binding_meV": null, "electron_polaron_mass_m_e": null, "hole_frohlich_coupling": null, "hole_polaron_binding_meV": null, "hole_polaron_mass_m_e": null, "mean_longitudinal_polar_phonon_meV": 57}, "ground_state": {"method": "r²SCAN", "program": "our DFT code", "energy_above_hull_meV_per_atom": 0, "magnetic_order_without_4f_moments": "none"}, "notes_on_the_results": {"notes": ["ε∞ is 4.00 and ε₀ is 11.5, and 1/ε∞ − 1/ε₀, as a mean over directions, is 0.162. The longitudinal polar modes that screen most lie between 23 and 117 meV. One mean stands for them only roughly.", "Electrons, at Γ: the conductivity mass is 0.82, and α uses ⟨√m⟩² = 3.4. Summed over the polar modes, α is 4.91, and with a mean phonon of 57 meV the length √(ħ/2mω) is 4.4 Å. That is only a few atomic spacings, so the model's values are rough, and the carrier may well trap itself and hop. The polaron is bound by 301 meV, and its mass is 1.4. With the band's anisotropy, the coupling is taken to add to the polaron's mass as α = 2.58 would in a round band. By direction and band, the masses run from about 1.6 to 16 or more, so one mass stands for them only roughly. None of these numbers for the electrons counts as a value, since in some directions their band turns back short of the energy at which its mass is fitted, which can make the conductivity mass several times too light, and since in r²SCAN another valley at the zone-boundary point k = (0, 1, 0), or a flat stretch of the band, lies within 0.05 eV of their edge, and the model leaves that out.", "Holes, at a point near k = (0.49, 0, −0.19): the conductivity mass is 6.8, and α uses ⟨√m⟩² = 10. Summed over the polar modes, α is 8.43, and with a mean phonon of 57 meV the length √(ħ/2mω) is 2.5 Å. The polaron is bound by 600 meV, and its mass is 1400. With the band's anisotropy, the coupling is taken to add to the polaron's mass as α = 11.23 would in a round band. By direction and band, the masses run from about 3.3 to 42 or more, so one mass stands for them only roughly. The polaron's binding and mass are unsure, since so strongly coupled a carrier may well trap itself and hop, which a large polaron's model doesn't describe. None of these numbers for the holes counts as a value, since in r²SCAN another valley at Γ, or a flat stretch of the band, lies within 0.05 eV of their edge, and the model leaves that out.", "The remaining notes are on the crystal's structure and ground state.", "Learned potentials relaxed some other structures of this formula and put them higher, and DFT didn't calculate them, so one may still be lower."]}, "run_times": {"this_property": ["Our DFT code, r²SCAN DFPT Γ-point phonons, permittivity and Born charges with their ground state (34 atoms, 24 k-points, 64-point k-mesh for the field's response in a reduced basis): 41 min on 16 vCPUs (Intel Xeon).", "Our DFT code, r²SCAN single point with band energies, 7 runs (34 atoms, 24 k-points): from 11 s (bands at 5 k-points) to 1.7 min (bands at 197 k-points) on 16 vCPUs (Intel Xeon), summing to 4.2 min.", "Our DFT code, r²SCAN single point with band energies (34 atoms, 24 k-points, bands at 1 k-point): 35 s on 4 vCPUs (Intel Xeon).", "Together these used 12 vCPU-hours."]}}